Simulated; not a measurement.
{"formula": "ScAl3C3", "space_group": "P6_3/mmc", "property": "point defect", "of": {"defect": "B on C's site", "site": ["C", "4f", "1/3", "2/3", 0.0869]}, "method": {"name": "r²SCAN supercell at one k-point, searched from several starting structures in PBEsol, corrected for its size, and set against HSE06's band edges", "program": "VASP 6.6.1, with our DFT code for the band edges and the permittivity, and pydefect 0.10.1 for the correction", "known_error": "Twenty-four acceptors' levels were 0.26 eV from measured ones on average, and mostly too deep; formation energies were 0.5 eV off for Schottky and Frenkel pairs, nearly all in halides, and a like calculation of neutral oxygen vacancies was 0.8 eV off."}, "notes": ["The remaining notes are on the crystal's structure and ground state.", "In an intermetallic compound, boride, carbide or silicide of a transition metal, the gap in r²SCAN can be too wide as well as too narrow."], "caution": "Some of these results are doubtful; see the notes after them.", "values": {"host_band_gap_eV": 0.74, "stable_charges": [0, -1], "transition_levels": [{"charges": "0/-1", "above_valence_band_eV": 0.04, "below_conduction_band_eV": 0.71}], "formation_energy_with_fermi_level_at_valence_band_top_eV": {"+1": 1.48, "0": 1.35, "-1": 1.39}, "formation_energy_with_fermi_level_in_mid_gap_eV": 1.01, "growth_for_these_energies": {"favours_the_defect": "most", "chemical_potentials_from_elements_at_0_K_eV": {"B": -0.42, "C": -0.51}, "in_equilibrium_with": ["solid ScAl₃ from the Materials Project", "solid ScB₂ from the Materials Project", "solid Al₃BC from our own calculations"]}, "unpaired_electrons": {"0": 1, "-1": 0}}, "structure": {"cell": {"a": 3.346, "c": 16.722}, "sites": [["Sc", "2a", 0, 0, 0], ["Al", "2c", "1/3", "2/3", 0.25], ["Al", "4f", "1/3", "2/3", 0.6295], ["C", "2d", "1/3", "2/3", 0.75], ["C", "4f", "1/3", "2/3", 0.0869]], "relaxed_in": "r²SCAN", "starting_structure": "a measured one from the Crystallography Open Database"}, "ground_state": {"method": "r²SCAN", "program": "our DFT code", "energy_above_hull_meV_per_atom": 0, "magnetic_order": "none"}, "notes_on_the_results": {"notes": ["Charges from +3 to −1 were calculated, in a supercell of 126 atoms whose images lie 10.0 Å apart. There, at one mean-value k-point, away from Γ, VASP relaxed 16 defect structures with PBEsol, and then, with r²SCAN, the best at each charge that the defect held. A relaxation stops, often at its first step in the second functional, once it is predicted to gain under 4 meV more in the first or 8 meV in the second, and that gain is counted. One that runs out of steps may have up to 50 meV left. The size correction (after Kumagai and Oba) uses a static permittivity of 22 to over 200 by axis. Of two sites it is on the one that is lowest at a charge of −1, by 1.06 eV in PBEsol. Its other charges were started only there, and on another site its levels may differ.", "Aligned by the mean electrostatic potential, HSE06's valence-band top lies 0.35 eV below r²SCAN's, and its conduction-band bottom 0.10 eV above r²SCAN's, whose gap is 0.29 eV with the supercell's settings. Unless it is said below, a deep level stays put while those edges move, so its depth changes by that edge's shift.", "No positive state was found to be stable in the gap (though the crossing (+1/0) lies only 0.13 eV inside the valence band).", "At a charge of −1, it has 4 Al at 2.15 to 2.40 Å and 3 Sc at 2.43 Å, where C had 3 Al at 2.06 Å and 3 Sc at 2.42 Å. At a charge of 0, with one unpaired electron, it has 4 Al at 2.15 to 2.42 Å and 3 Sc at 2.43 to 2.46 Å, where C had 3 Al at 2.06 Å and 3 Sc at 2.42 Å.", "These numbers aren't settled, and are only for information. With the Fermi level at the valence-band top, the formation energy came out at 2.06 eV at a charge of +2.", "With the Fermi level at the valence-band top, the formation energy is 3.51 eV at a charge of +3. By these runs that charge is never stable, and in a larger cell the defect may not keep it.", "At a charge of +1, where it isn't stable, the last carriers may be the band's own, which only so small a cell holds near the defect. The level (0/−1) lies inside r²SCAN's own valence band, and would leave the gap if it moved with that edge to HSE06's. The depth of the level (0/−1) is nearly all the valence-band top's move to HSE06's and the size correction, so it may in truth be shallow. Only the nearest neighbours are listed, so longer bonds may be left out."]}, "run_times": {"this_property": ["Our DFT code, r²SCAN single point (14 atoms, 98 k-points): 6 s on 4 vCPUs (AMD EPYC).", "Our DFT code, HSE06 single point (14 atoms, 128 k-points): 22 s on 16 vCPUs (AMD EPYC).", "Our DFT code, r²SCAN single point with band energies (14 atoms, 162 k-points, bands at 4 k-points): 6 s on 4 vCPUs (AMD EPYC).", "Our DFT code, r²SCAN DFPT Γ-point phonons, permittivity and Born charges with their ground state (14 atoms, 128 k-points, 363-point k-mesh for the density and further k-points of its own for the field's response): 25 s on 16 vCPUs (AMD EPYC).", "Our DFT code, r²SCAN DFPT Γ-point phonons with their ground state (14 atoms, 507 k-points): 32 s on 16 vCPUs (AMD EPYC).", "pydefect, finite-size charge corrections, 23 runs: 3 to 7 s each on 4 vCPUs (AMD EPYC), summing to 1.9 min.", "Its runs, timed or not, include those on the perfect crystal, and any on an element, but not those behind its hull of competing phases."]}}